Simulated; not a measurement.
{"formula": "NpO2(IO3)2", "space_group": "P2_1/c", "property": "refractive index and optical absorption", "method": {"name": "r²SCAN+rVV10 by independent particles, moved to HSE06's gap, without excitons, local fields, phonons or spin–orbit coupling", "program": "dft", "known_error": "We have no test on magnets, and in our tests on 54 other crystals with direct gaps over 1.2 eV, it missed the refractive index measured below the gap by 3% on average."}, "notes": ["Spin–orbit coupling, which is left out, splits a partly filled f shell, and may change the gap and this spectrum markedly.", "The onsets share the error of HSE06's gap. We have no test on such magnets, and in our tests on four magnetic dioxides of actinides HSE06 missed the measured gap by 0.3 eV on average.", "Coordinates of k are in the reciprocal axes of the conventional cell.", "The remaining notes are on the crystal's structure and ground state.", "A partly filled 5f shell has several states in r²SCAN, and a calculation can end in one that is up to 0.1 eV per atom above the lowest, with another gap and another ranking of the magnetic orders.", "The ground state's moments on neptunium are the spins alone, without the orbital moments that spin–orbit coupling brings. The real moments on neptunium, and their order, may be quite different, or they may vanish.", "r²SCAN puts the filled 5f levels of neptunium too high and the empty ones too low, so the real gap may be much wider than r²SCAN's, as it was by 1.5 to 2 eV in our tests of three dioxides.", "The ground state's two gaps alone don't show whether spin–orbit coupling has inverted the bands.", "With spin–orbit coupling a gap in r²SCAN+rVV10 is usually too narrow, unless the bands are inverted, so it needn't be nearer the real one than the gap without.", "r²SCAN+rVV10 can choose the wrong magnetic order, or give one to a crystal that really has none."], "caution": "Some of these results are doubtful; see the notes after them.", "values": {"refractive_index_at_long_wavelengths": 1.98, "electronic_permittivity": 3.92, "refractive_index_at_589_nm": 2.02, "refractive_index_at_589_nm_by_polarisation": {"at 56° from c": 1.9, "along b": 2.08, "at 28° from a": 2.08}, "birefringence_at_long_wavelengths": 0.159, "birefringence_at_589_nm": 0.18, "abbe_number": 32, "onset_of_direct_absorption_at_1_per_μm_eV": 4.02, "onset_above_band_gap_eV": 0.61, "onset_of_direct_absorption_at_10_per_μm_eV": 4.53, "direct_absorption_at_589_nm_per_μm": 0, "efficiency_of_an_ideal_solar_cell_0.5_μm_thick_by_direct_absorption_percent": 0.1}, "structure": {"cell": {"a": 4.183, "b": 16.757, "c": 5.51, "beta": 118.15}, "sites": [["Np", "2a", 0, 0, 0], ["I", "4e", 0.3971, 0.1632, 0.7288], ["O", "4e", 0.1629, 0.6321, 0.7388], ["O", "4e", 0.185, 0.052, 0.3153], ["O", "4e", 0.422, 0.0651, 0.8972], ["O", "4e", 0.4336, 0.7225, 0.4631]], "relaxed_in": "r²SCAN+rVV10", "starting_structure": "a guess, made by putting other elements into another crystal's structure, and relaxing or resizing it with learned potentials"}, "ground_state": {"method": "r²SCAN+rVV10", "program": "dft", "energy_above_hull_meV_per_atom": 0, "magnetic_order": "ferromagnetic", "kind_of_order_is_decided_in_this_method": false}, "notes_on_the_results": {"notes": ["Every transition is moved up by 2.47 eV, which makes the least direct gap 3.45 eV, as in HSE06. The band gap in HSE06 is 3.41 eV, and without phonons nothing is absorbed between the two.", "The transition across r²SCAN+rVV10's least direct gap, at a point near k = (0.45, 0, −0.2), is forbidden or nearly so: its Kane energy 2|p|²/m is under 0.01 eV. No transition at that point up to 3.0 eV higher has a mean Kane energy of 1 eV.", "Direct absorption that is under 1 per μm, but can still matter in a thick piece, begins at the least direct gap of 3.45 eV.", "Some polarisation reaches 1 per μm at 3.99 eV, but from 4.19 to 4.35 eV none does, and only at 4.56 eV do they all. The first polarisation lies at 5° from a and the last at 39° from c, 83° apart. In between, the strongest absorption falls back to 0.00 per μm, at 4.29 eV.", "Up to 10 eV, the mean ε₂, smoothed by 0.1 eV, has peaks of 1.9 at 5.4 eV, 5.4 at 7.6 eV and 5.2 at 8.4 eV.", "The shift exceeds the gap that it corrects, so the strength of the absorption near the edge is uncertain. Where that absorption is strong, the index is uncertain too, even at long wavelengths. In a magnet one shift for all transitions is crude, and those within an ion's own shell, which colour many such crystals, are missing. Local fields, which are strong in a molecule or a molecular ion, would lower the index most along its bonds, and can halve the birefringence. With Np, spin–orbit coupling could lower the edge by anything from almost nothing to about 1.2 eV, and no value from this spectrum is corrected for that. If p, d or f levels of Np and I form a band edge, spin–orbit coupling mixes them, which can brighten a weak or forbidden transition, though not one that parity forbids, and can shrink the spread between polarisations. r²SCAN+rVV10 misplaces the f levels of Np, so the transitions from or to them are unreliable.", "A weaker band lies below the main absorption, and the onset at 1 per μm may be either's.", "The remaining notes are on the crystal's structure and ground state.", "The magnetic order is undecided, since the lowest states are too close to rank with confidence.", "The gap depends on the order: in r²SCAN+rVV10 and on the same k-points, another state, with opposed spins and no net moment, has a gap that is 0.06 eV wider."]}, "run_times": {"this_property": ["HSE06 single point with band energies, 2 runs (22 atoms, 20 k-points, bands at 9 k-points, spin-polarised): 6.8 to 18 min each on 16 vCPUs (Intel Xeon).", "PBEsol+U single point, 2 runs (22 atoms, 10 k-points, spin-polarised): 31 to 71 s each on 4 vCPUs (Intel Xeon).", "PBEsol+U search for the lowest filling of the orbitals (22 atoms, 10 k-points, spin-polarised, light settings): 3.5 min on 4 vCPUs (Intel Xeon).", "r²SCAN+rVV10 single point with independent-particle optics, 2 runs (22 atoms, 144 k-points, spin-polarised): 4.8 min (1 k-point for the optics, 53 empty bands) and 28 min (95 empty bands, k·p interpolation between the k-points) on 16 vCPUs (Intel Xeon).", "Together these used 16 vCPU-hours."]}}